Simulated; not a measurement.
{"formula": "Na2Sr3PuO6", "space_group": "C2/m", "property": "relaxed structure and formation energy", "method": {"name": "r²SCAN", "program": "dft", "known_error": "On compounds of Pa to Cm in our tests, with or without rVV10, it missed over 50 measured formation enthalpies by 0.07 to 0.08 eV per atom and 147 volumes by 2.2% on average."}, "notes": ["A learned potential took the relaxation's first steps, and DFT finished it. No distortion of lower symmetry was looked for, except any that an order of spins or orbitals brings, so the crystal may be unstable against one.", "The values with spin–orbit coupling rest on a further run, with no atom moved and the spins started along c. All the others leave it out. With Pa to Cm we haven't tested the coupling's effect on the formation energy against measurement, and it can differ much between functionals and between programs.", "The hull is built from a list of measured and predicted phases of these elements, in the same method. Most of those were relaxed by a learned potential and then loosely by DFT, which in a few left the potential's cell as it was.", "In our tests the cohesive energies of Th to Cm missed by up to 1 eV per atom.", "The density takes Pu's mass number as 244.", "A label such as Sr1 counts that element's sites, in the structure's order.", "The formation energy is relative to bcc Na, fcc Sr (ferromagnetic in r²SCAN, unlike the real metal; the moments lower that metal by about 8 meV per Sr atom), distorted δ-Pu (not its usual form, antiferromagnetic in r²SCAN, unlike the real metal) and O₂ molecules.", "Our list of phases has no other structure of this formula, so none was compared.", "A partly filled 5f shell has several states in r²SCAN, and a calculation can end in one that is up to 0.1 eV per atom above the lowest, with another gap and another ranking of the magnetic orders.", "The moments on plutonium are the spins alone, without the orbital moment, which opposes the spin and is usually as large or larger. The real moments on plutonium, and their order, may be quite different, or they may vanish.", "Plutonium has no stable isotope, so this crystal is radioactive.", "Its gap is called direct or indirect in the zone of the magnetic cell, which is twice as large as the crystal's primitive cell and folds its bands. r²SCAN puts the filled 5f levels of plutonium too high and the empty ones too low, so the real gap may be much wider than r²SCAN's, as it was by 1.5 to 2 eV in our tests of three dioxides.", "r²SCAN can choose the wrong magnetic order, or give one to a crystal that really has none."], "caution": "Some of these results are doubtful; see the notes after them.", "structure": {"cell": {"a": 6.135, "b": 10.59, "c": 6.071, "beta": 109.41}, "sites": [["Na", "4g", 0, 0.1656, 0], ["Sr", "2c", 0, 0, 0.5], ["Sr", "4h", 0, 0.326, 0.5], ["Pu", "2b", 0, 0.5, 0], ["O", "4i", 0.2835, 0, 0.2395], ["O", "8j", 0.2306, 0.3496, 0.2393]], "relaxed_in": "r²SCAN", "before_relaxation": {"source": "a calculated one from the Alexandria database", "space_group": "C2/m", "cell": {"a": 6.21, "b": 10.712, "c": 6.091, "beta": 109.77}, "sites": [["Na", "4g", 0, 0.166, 0], ["Sr", "2c", 0, 0, 0.5], ["Sr", "4h", 0, 0.3266, 0.5], ["Pu", "2b", 0, 0.5, 0], ["O", "4i", 0.2859, 0, 0.2356], ["O", "8j", 0.2294, 0.3503, 0.2394]]}}, "values": {"formation_energy_eV_per_atom": -2.76, "energy_above_hull_meV_per_atom": 27, "cohesive_energy_eV_per_atom": 5.08, "band_gap_eV": 1.25, "gap_is_direct": false, "least_direct_gap_eV": 1.35, "density_g_per_cm3": 5.79, "volume_Å3_per_atom": 15.5, "magnetic_order": "antiferromagnetic", "kind_of_order_is_decided_in_this_method": false, "net_moment_μB_per_formula_unit": 0.0, "formation_energy_with_spin_orbit_eV_per_atom": -2.773, "band_gap_with_spin_orbit_eV": 1.25, "dimensions_of_bonding": 3, "is_polar": false, "nearest_neighbours_Å": {"Pu–O": 2.27, "Sr–O": 2.46, "Na–O": 2.54}, "neighbours": {"Na": "6 O (2 at 2.54 and 4 at 2.56 Å) [NaO₆ octahedron, angles 80 to 95°]", "Sr1": "6 O (4 at 2.46 and 2 at 2.71 Å) [SrO₆ octahedron, uneven bonds, angles 81 to 99°]", "Sr2": "6 O (2 at 2.46, 2 at 2.50 and 2 at 2.64 Å) [SrO₆ octahedron, angles 79 to 94°]", "Pu": "6 O (2 at 2.27 and 4 at 2.30 Å) [PuO₆ octahedron]", "O1": "1 Pu at 2.27 Å, 3 Sr (2 at 2.50 and 1 at 2.71 Å) and 2 Na at 2.56 Å", "O2": "1 Pu at 2.30 Å, 3 Sr (2 at 2.46 and 1 at 2.64 Å) and 2 Na at 2.54 and 2.56 Å"}, "shortest_distances_of_other_pairs_Å": {"Sr–Sr": 3.45, "Na–Sr": 3.48, "Na–Na": 3.51, "Sr–Pu": 3.53, "Na–Pu": 3.53}, "lowest_mixture_of_other_formulas": [{"formula": "SrO", "space_group": "Fm-3m", "share_of_atoms": 0.5, "formation_energy_eV_per_atom": -2.976, "structure_is_from": "the Materials Project"}, {"formula": "Na2PuO3", "space_group": "C2/c", "share_of_atoms": 0.5, "formation_energy_eV_per_atom": -2.598, "structure_is_by_analogy": true}], "energy_above_that_mixture_meV_per_atom": 27}, "notes_on_the_results": {"notes": ["Through its 6 O, Na shares edges with 3 Na, 6 Sr and 3 Pu, and corners with 6 Sr. Through its 6 O, each Sr shares edges with 4 Na, 6 Sr and 2 Pu, and corners with 4 Na and 2 Pu. Through its 6 O, Pu shares edges with 6 Na and 6 Sr, and corners with 6 Sr.", "The magnetic order is undecided, since the lowest states are too close to rank with confidence.", "The gap depends on the order: in r²SCAN and on the same k-points, another state, with a net moment of 4.0 μB per formula unit, has a gap that is 0.10 eV narrower."]}, "run_times": {"relaxation_and_ground_state": ["The learned potential PET-OMat, first guess at the structure, which DFT may not use (12 atoms): 11 s on 4 vCPUs (AMD EPYC).", "r²SCAN single point, 7 runs (spin-polarised): from 25 s (12 atoms, 36 k-points, light settings) to 2.1 min (24 atoms, 20 k-points, light settings) on 4 vCPUs (Intel Xeon), summing to 7.6 min.", "r²SCAN single point, 4 runs (spin-polarised): from 29 s (24 atoms, 20 k-points, light settings) to 2.8 min (24 atoms, 108 k-points) on 16 vCPUs (Intel Xeon), summing to 4.7 min.", "r²SCAN relaxation (12 atoms, 60 k-points, spin-polarised, 6 steps): 68 s on 16 vCPUs (Intel Xeon).", "r²SCAN single point with band energies, 3 runs (24 atoms, spin-polarised): from 62 s (18 k-points, bands at 14 k-points) to 4.0 min (108 k-points, bands at 76 k-points) on 16 vCPUs (Intel Xeon), summing to 6.9 min.", "r²SCAN+SOC single point with band energies (24 atoms, 18 k-points, bands at 14 k-points): 5.7 min on 16 vCPUs (Intel Xeon).", "Together these used 5.4 vCPU-hours."]}}